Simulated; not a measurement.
{"formula": "C16H13ClINO", "space_group": "P-1", "property": "electric field gradients and quadrupole couplings", "method": {"name": "r²SCAN+rVV10", "program": "dft", "known_error": "In our tests on 74 crystals, 83 quadrupole couplings of various elements lay typically 10% from the measured ones, and within 25% four times in five, though small ones can be far off."}, "notes": ["The gradients are for atoms at rest. Vzz is the tensor's principal value of largest size. A coupling is the size of eQVzz/h, for the isotope's tabulated quadrupole moment Q (Stone, IAEA, INDC(NDS)-0833, 2021). A site's number counts its element's sites in the structure's order.", "Spin–orbit coupling is left out, which can move the gradients at and beside I. In our tests it moved some heavy elements' by next to nothing, and Bi's in Bi₂Se₃ by over half.", "Our tests had no ²H, and no ¹⁴N in a molecule. Where water or a CH₃, NH₃ or NH₄ group turns, a measured coupling is an average, and can be far smaller.", "The remaining notes are on the crystal's structure and ground state.", "In a crystal of molecules, the gap in r²SCAN+rVV10 was typically 35 to 45% narrower than by G₀W₀ in our tests."], "structure": {"cell": {"a": 8.672, "b": 10.072, "c": 9.941, "alpha": 77.36, "beta": 66, "gamma": 65.69}, "sites": [["C", "2i", -0.0141, 0.3619, 0.446], ["C", "2i", 0.094, 0.829, 0.3104], ["C", "2i", 0.0848, 0.1405, 0.5921], ["C", "2i", 0.122, 0.2342, 0.4675], ["C", "2i", 0.1885, 0.6056, 0.4499], ["C", "2i", 0.1873, 0.5736, 0.9114], ["C", "2i", 0.2319, 0.7013, 0.3294], ["C", "2i", 0.2165, 0.4485, 0.8537], ["C", "2i", 0.2406, 0.5625, 0.0292], ["C", "2i", 0.2621, 0.1637, 0.7621], ["C", "2i", 0.2734, 0.8812, 0.56], ["C", "2i", 0.3011, 0.3098, 0.9113], ["C", "2i", 0.3228, 0.4257, 0.0891], ["C", "2i", 0.3215, 0.0227, 0.7004], ["C", "2i", 0.341, 0.177, 0.8478], ["C", "2i", 0.3539, 0.3001, 0.0303], ["H", "2i", 0.0173, 0.4366, 0.3517], ["H", "2i", 0.1236, 0.6801, 0.8645], ["H", "2i", 0.154, 0.256, 0.7374], ["H", "2i", 0.1494, 0.873, 0.5655], ["H", "2i", 0.178, 0.4576, 0.7605], ["H", "2i", 0.2208, 0.6608, 0.0718], ["H", "2i", 0.2607, 0.2074, 0.3907], ["H", "2i", 0.3697, 0.6747, 0.2516], ["H", "2i", 0.3658, 0.8767, 0.445], ["H", "2i", 0.3672, 0.4157, 0.1796], ["H", "2i", 0.3372, 0.7913, 0.6263], ["H", "2i", 0.4205, 0.1943, 0.0768], ["H", "2i", 0.4465, 0.0796, 0.8709], ["O", "2i", 0.4469, 0.914, 0.7204], ["N", "2i", 0.228, 0.0175, 0.6198], ["I", "2i", 0.1539, 0.9743, 0.1285], ["Cl", "2i", 0.3563, 0.4399, 0.4653]], "relaxed_in": "r²SCAN+rVV10", "starting_structure": "a measured one from the Crystallography Open Database"}, "values": {"sites": {"C1": {"Vzz_1e21_V_per_m2": 2.45, "asymmetry": 0.26}, "C2": {"Vzz_1e21_V_per_m2": -2.84, "asymmetry": 0.28}, "C3": {"Vzz_1e21_V_per_m2": -2.11, "asymmetry": 0.27}, "C4": {"Vzz_1e21_V_per_m2": 3.3, "asymmetry": 0.22}, "C5": {"Vzz_1e21_V_per_m2": -3.46, "asymmetry": 0.6}, "C6": {"Vzz_1e21_V_per_m2": 3.05, "asymmetry": 0.12}, "C7": {"Vzz_1e21_V_per_m2": 2.12, "asymmetry": 0.31}, "C8": {"Vzz_1e21_V_per_m2": 3.01, "asymmetry": 0.16}, "C9": {"Vzz_1e21_V_per_m2": 3.24, "asymmetry": 0.1}, "C10": {"Vzz_1e21_V_per_m2": 2.16, "asymmetry": 0.7}, "C11": {"Vzz_1e21_V_per_m2": 3.34, "asymmetry": 0.19}, "C12": {"Vzz_1e21_V_per_m2": 2.57, "asymmetry": 0.4}, "C13": {"Vzz_1e21_V_per_m2": 3.07, "asymmetry": 0.09}, "C14": {"Vzz_1e21_V_per_m2": 3.06, "asymmetry": 0.67}, "C15": {"Vzz_1e21_V_per_m2": 3.83, "asymmetry": 0.28}, "C16": {"Vzz_1e21_V_per_m2": 3.23, "asymmetry": 0.13}, "H1": {"Vzz_1e21_V_per_m2": 2.88, "asymmetry": 0.07, "isotope": "2H", "quadrupole_coupling_size_MHz": 0.199, "highest_NQR_line_MHz": 0.153}, "H2": {"Vzz_1e21_V_per_m2": 2.87, "asymmetry": 0.06, "isotope": "2H", "quadrupole_coupling_size_MHz": 0.198, "highest_NQR_line_MHz": 0.151}, "H3": {"Vzz_1e21_V_per_m2": 2.88, "asymmetry": 0.08, "isotope": "2H", "quadrupole_coupling_size_MHz": 0.199, "highest_NQR_line_MHz": 0.154}, "H4": {"Vzz_1e21_V_per_m2": 2.75, "asymmetry": 0.08, "isotope": "2H", "quadrupole_coupling_size_MHz": 0.19, "highest_NQR_line_MHz": 0.147}, "H5": {"Vzz_1e21_V_per_m2": 2.95, "asymmetry": 0.07, "isotope": "2H", "quadrupole_coupling_size_MHz": 0.204, "highest_NQR_line_MHz": 0.157}, "H6": {"Vzz_1e21_V_per_m2": 2.9, "asymmetry": 0.06, "isotope": "2H", "quadrupole_coupling_size_MHz": 0.201, "highest_NQR_line_MHz": 0.153}, "H7": {"Vzz_1e21_V_per_m2": 2.67, "asymmetry": 0.06, "isotope": "2H", "quadrupole_coupling_size_MHz": 0.185, "highest_NQR_line_MHz": 0.141}, "H8": {"Vzz_1e21_V_per_m2": 2.81, "asymmetry": 0.08, "isotope": "2H", "quadrupole_coupling_size_MHz": 0.194, "highest_NQR_line_MHz": 0.149}, "H9": {"Vzz_1e21_V_per_m2": 2.7, "asymmetry": 0.07, "isotope": "2H", "quadrupole_coupling_size_MHz": 0.186, "highest_NQR_line_MHz": 0.143}, "H10": {"Vzz_1e21_V_per_m2": 2.85, "asymmetry": 0.05, "isotope": "2H", "quadrupole_coupling_size_MHz": 0.197, "highest_NQR_line_MHz": 0.15}, "H11": {"Vzz_1e21_V_per_m2": 2.76, "asymmetry": 0.07, "isotope": "2H", "quadrupole_coupling_size_MHz": 0.191, "highest_NQR_line_MHz": 0.146}, "H12": {"Vzz_1e21_V_per_m2": 2.81, "asymmetry": 0.06, "isotope": "2H", "quadrupole_coupling_size_MHz": 0.194, "highest_NQR_line_MHz": 0.148}, "H13": {"Vzz_1e21_V_per_m2": 2.76, "asymmetry": 0.02, "isotope": "2H", "quadrupole_coupling_size_MHz": 0.191, "highest_NQR_line_MHz": 0.144}, "O": {"Vzz_1e21_V_per_m2": -14.1, "asymmetry": 0.35, "isotope": "17O", "quadrupole_coupling_size_MHz": 8.7, "highest_NQR_line_MHz": 2.55}, "N": {"Vzz_1e21_V_per_m2": -9.8, "asymmetry": 0.09, "isotope": "14N", "quadrupole_coupling_size_MHz": 4.84, "highest_NQR_line_MHz": 3.74}, "I": {"Vzz_1e21_V_per_m2": 113, "asymmetry": 0.12, "isotope": "127I", "quadrupole_coupling_size_MHz": 1885, "highest_NQR_line_MHz": 564}, "Cl": {"Vzz_1e21_V_per_m2": 35.5, "asymmetry": 0.11, "Vzz_axis": "towards a neighbouring C", "isotope": "35Cl", "quadrupole_coupling_size_MHz": 70.1, "highest_NQR_line_MHz": 35.1}}}, "ground_state": {"method": "r²SCAN+rVV10", "program": "dft", "energy_above_hull_meV_per_atom": 250, "magnetic_order": "none"}, "notes_on_the_results": {"notes": ["By Löwdin's projections, Cl's p orbital along the axis of Vzz holds 1.26 electrons, and the two across it 1.93 each on average. These counts move charge from anions to cations, so they compare only between sites with like neighbours, and to about 0.03 electron. In our tests such counts followed large changes of a gradient, but not always those of about 10%.", "The remaining notes are on the crystal's structure and ground state.", "Its volume ends 9% smaller than in the measured structure from which it began. The calculation leaves out thermal and zero-point expansion."]}, "run_times": {"this_property": ["r²SCAN+rVV10 single point with electric field gradients (66 atoms, 80 k-points): 38 s on 16 vCPUs (AMD EPYC).", "r²SCAN+rVV10 single point (66 atoms, 80 k-points): 38 s on 16 vCPUs (AMD EPYC).", "Together these used 20 vCPU-minutes."]}}